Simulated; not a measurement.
{"formula": "Na4MgTeO6", "space_group": "C2", "property": "point defect", "of": {"defect": "N on O's site", "site": ["O", "4c", 0.2001, 0.6477, 0.7077]}, "method": {"name": "r²SCAN supercell at one k-point, searched from several starting structures in PBEsol, corrected for its size, and set against HSE06's band edges", "program": "VASP 6.6.1, with our DFT code for the band edges and the permittivity, and pydefect 0.10.1 for the correction", "known_error": "Twenty-four acceptors' levels were 0.26 eV from measured ones on average, and mostly too deep; formation energies were 0.5 eV off for Schottky and Frenkel pairs, nearly all in halides, and a like calculation of neutral oxygen vacancies was 0.8 eV off."}, "notes": ["N₂ and O₂ are taken as no richer than at 1000 K and 1 bar, and all else is at 0 K.", "Each charge's spin was chosen at a k-point that splits degenerate levels, and in PBEsol unless another came close there, so a higher one may be the true one. Only the nearest neighbours are listed, so longer bonds may be left out. HSE06 often makes so wide a gap too narrow, by a few tenths of an eV or, in the widest, by over 2 eV, so levels may lie further from one edge or both than is given, and one just inside the true gap may be missed. The edges' error also passes into the formation energies of charged states, and of those with a shallow or localised carrier.", "The remaining notes are on the crystal's structure and ground state.", "The gap in r²SCAN is typically 20 to 30% too narrow, by our tests."], "caution": "Some of these results are doubtful; see the notes after them.", "structure": {"cell": {"a": 5.449, "b": 9.397, "c": 5.67, "beta": 109.25}, "sites": [["Na", "2a", 0, 0, 0], ["Na", "2a", 0, 0.3177, 0], ["Na", "2a", 0, 0.6637, 0], ["Na", "2b", 0, 0.1597, 0.5], ["Mg", "2b", 0, 0.8273, 0.5], ["Te", "2b", 0, 0.4927, 0.5], ["O", "4c", 0.2001, 0.6477, 0.7077], ["O", "4c", 0.225, 0.4811, 0.296], ["O", "4c", 0.2361, 0.351, 0.709]], "relaxed_in": "r²SCAN", "starting_structure": "a guess, made by putting other elements into another crystal's structure, and relaxing or resizing it with learned potentials"}, "values": {"host_band_gap_eV": 4.6, "stable_charges": [1, 0, -1], "transition_levels": [{"charges": "+1/0", "above_valence_band_eV": 1.36, "below_conduction_band_eV": 3.24}, {"charges": "0/-1", "above_valence_band_eV": 3.02, "below_conduction_band_eV": 1.58}], "formation_energy_with_fermi_level_at_valence_band_top_eV": {"+1": 2.3, "0": 3.65, "-1": 6.67}, "formation_energy_with_fermi_level_in_mid_gap_eV": 3.65, "growth_for_these_energies": {"favours_the_defect": "most", "chemical_potentials_from_elements_at_0_K_eV": {"N": -1.03, "O": -2.42}, "in_equilibrium_with": ["N₂ gas at 1000 K and 1 bar", "solid MgO from the Materials Project", "solid Na₂Te from the Materials Project", "solid Na₆TeO₆ (structure by analogy)"]}, "unpaired_electrons": {"+1": 2, "0": 1, "-1": 0}, "capture_of_a_carrier": {"charge_before": -1, "captures": "hole", "zero_phonon_line_eV": 3.02, "relaxation_energy_eV": 1.13, "mean_phonon_energy_meV": 61, "huang_rhys_factor": 18.5, "classical_barrier_to_nonradiative_capture_eV": 0.79, "emission_peak_if_radiative_eV": 1.89, "emission_width_at_300_K_eV": 0.68}}, "ground_state": {"method": "r²SCAN", "program": "our DFT code", "energy_above_hull_meV_per_atom": 0, "magnetic_order": "none"}, "notes_on_the_results": {"notes": ["Charges from +1 to −1 were calculated, in a supercell of 96 atoms whose images lie 10.9 Å apart. There, at one mean-value k-point, away from Γ, VASP relaxed 13 defect structures with PBEsol, and then, with r²SCAN, the best at each charge that the defect held. A relaxation stops, often at its first step in the second functional, once it is predicted to gain under 4 meV more in the first or 8 meV in the second, and that gain is counted. One that runs out of steps may have up to 50 meV left. The size correction (after Kumagai and Oba) uses a static permittivity of 6.8 to 10.8 by axis. Of three sites it is on the one that is lowest at a charge of −1, by 0.02 and 0.05 eV in PBEsol. Its other charges were started only there, and on another site its levels may differ.", "Aligned by the mean electrostatic potential, HSE06's valence-band top lies 0.86 eV below r²SCAN's, and its conduction-band bottom 0.27 eV above r²SCAN's, whose gap is 3.48 eV with the supercell's settings. These values leave out spin–orbit coupling, which hardly changes the ground state's gap. Unless it is said below, a deep level stays put while those edges move, so its depth changes by that edge's shift.", "At a charge of −1, it has 1 Te at 1.93 Å, 1 Mg at 2.10 Å and 4 Na at 2.27 to 2.37 Å, where O had 1 Te at 1.96 Å, 1 Mg at 2.14 Å and 4 Na at 2.27 to 2.49 Å. At a charge of 0, with one unpaired electron and 79% of the atoms' spin on one N, it has 1 Te at 2.01 Å, 1 Mg at 2.17 Å and 4 Na at 2.30 to 2.47 Å, where O had 1 Te at 1.96 Å, 1 Mg at 2.14 Å and 4 Na at 2.27 to 2.49 Å. At a charge of +1, with two unpaired electrons and 72% of the atoms' spin on one N, it has 1 Te at 2.08 Å, 1 Mg at 2.32 Å, 4 Na at 2.36 to 2.58 Å and 1 O at 2.53 Å, where O had 1 Te at 1.96 Å, 1 Mg at 2.14 Å, 4 Na at 2.27 to 2.49 Å and 1 O at 2.63 Å.", "At a charge of −1 the defect can capture a hole from the valence-band top, which frees 3.02 eV. The atoms then move, by 1.8 amu^½ Å in mass-weighted distance, and give 1.13 eV to phonons, so the emission peaks at 1.89 eV. Of that relaxation, 0.44 eV is the correction for the cell's size, mostly for the ions' polarisation beyond it. The motion and its forces are only those within the cell. By the forces that set off that motion, the phonons' mean energy is 61 meV, and so the Huang–Rhys factor is 19. That makes the band 0.62 eV wide at half its height in the cold, and 0.68 eV at 300 K. The two states' parabolas cross 0.79 eV up, which is the classical barrier to capture without light. Any error in HSE06's gap passes into these energies. Stiff modes rule the phonons' mean energy, so the Huang–Rhys factor is a lower bound. The hole is taken from its band's edge, though by this method it first traps itself in this crystal, by 1.04 eV, which would lower the zero-phonon line by as much. In our tests in GaN, this method's emission peaks were 0.15 to 0.9 eV too low.", "Another form of this crystal is 1 meV per atom lower, so this one may be unstable to a distortion that this supercell can't hold."]}, "run_times": {"this_property": ["Our DFT code, r²SCAN single point (12 atoms, 84 k-points): 12 s on 4 vCPUs (Intel Xeon).", "Our DFT code, HSE06 single point with band energies (12 atoms, 36 k-points, bands at 1 k-point): 48 s on 16 vCPUs (Intel Xeon).", "Our DFT code, r²SCAN single point with band energies (12 atoms, 135 k-points, bands at 4 k-points): 17 s on 4 vCPUs (Intel Xeon).", "Our DFT code, r²SCAN DFPT Γ-point phonons, permittivity and Born charges with their ground state (12 atoms, 84 k-points, further k-points of its own for the field's response): 41 s on 16 vCPUs (Intel Xeon).", "pydefect, finite-size charge corrections, 13 runs: 1 to 2 s each on 4 vCPUs (AMD EPYC), summing to 24 s.", "Its runs, timed or not, include those on the perfect crystal, and any on an element, but not those behind its hull of competing phases."]}}